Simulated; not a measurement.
{"formula": "CaYCu2", "space_group": "Amm2", "property": "relaxed structure and formation energy", "method": {"name": "r²SCAN", "program": "dft", "known_error": "On alloys and other crystals with few anions or none in our tests, it missed measured formation enthalpies by 0.05 eV per atom and volumes by 1.5% on average. Its competing phases and elements may have used any of our builds. Put on one zero, their energies agreed within 0.13 meV per atom in nine of ten, but about one magnetic run in fifty ended in another state."}, "notes": ["A learned potential took the relaxation's first steps, and DFT finished it. No distortion of lower symmetry was looked for, except any that an order of spins or orbitals brings, so the crystal may be unstable against one.", "The hull is built from a list of measured and predicted phases of these elements, in the same method. Most of those were relaxed by a learned potential and then loosely by DFT, which in a few left the potential's cell as it was.", "In our tests the cohesive energies of 22 transition metals missed by 0.4 eV per atom on average, and a compound carries its elements' errors in proportion.", "The states at the Fermi level are averaged over about 0.1 eV.", "A label such as Cu1 counts that element's sites, in the structure's order.", "The formation energy is relative to fcc Ca, hcp Y (ferromagnetic in r²SCAN, unlike the real metal; the moments lower that metal by about 40 meV per Y atom) and fcc Cu.", "Our list of phases has no other structure of this formula, so none was compared."], "values": {"formation_energy_eV_per_atom": -0.137, "energy_above_hull_meV_per_atom": 46, "cohesive_energy_eV_per_atom": 3.64, "band_gap_eV": 0.0, "states_at_fermi_level_per_eV_per_atom": 0.61, "unenhanced_sommerfeld_coefficient_mJ_per_K2_per_mol_of_atoms": 1.43, "density_g_per_cm3": 4.75, "volume_Å3_per_atom": 22.39, "magnetic_order": "none", "dimensions_of_bonding": 3, "is_polar": true, "nearest_neighbours_Å": {"Cu–Cu": 2.56, "Y–Cu": 2.89, "Ca–Cu": 2.98}, "neighbours": {"Ca": "7 Cu (2 at 2.98, 4 at 3.03 and 1 at 3.07 Å) and 6 Y (2 at 3.68 and 4 at 3.73 Å)", "Y": "7 Cu (2 at 2.89, 4 at 3.00 and 1 at 3.19 Å) and 6 Ca (2 at 3.68 and 4 at 3.73 Å)", "Cu1": "2 Cu at 2.56 Å (115° apart), 3 Ca (2 at 2.98 and 1 at 3.07 Å) and 4 Y at 3.00 Å", "Cu2": "2 Cu at 2.56 Å (115° apart), 3 Y (2 at 2.89 and 1 at 3.19 Å) and 4 Ca at 3.03 Å"}, "shortest_distances_of_other_pairs_Å": {"Ca–Ca": 3.91, "Y–Y": 3.91}, "lowest_mixture_of_other_formulas": [{"formula": "Ca2Cu", "space_group": "Pnma", "share_of_atoms": 0.375, "formation_energy_eV_per_atom": -0.084, "structure_is_from": "the Materials Project"}, {"formula": "YCu2", "space_group": "Imma", "share_of_atoms": 0.375, "formation_energy_eV_per_atom": -0.244, "structure_is_from": "the Materials Project"}, {"formula": "YCu", "space_group": "Pnma", "share_of_atoms": 0.25, "formation_energy_eV_per_atom": -0.242, "structure_is_from": "the Materials Project"}], "energy_above_that_mixture_meV_per_atom": 46}, "structure": {"cell": {"a": 4.306, "b": 3.913, "c": 10.632}, "sites": [["Ca", "2a", 0, 0, 0], ["Y", "2b", 0.5, 0, 0.2803], ["Cu", "2a", 0, 0, 0.7109], ["Cu", "2b", 0.5, 0, 0.5807]], "relaxed_in": "r²SCAN", "before_relaxation": {"source": "a calculated one from the Alexandria database", "space_group": "Amm2", "cell": {"a": 4.356, "b": 3.915, "c": 10.65}, "sites": [["Ca", "2a", 0, 0, 0], ["Y", "2b", 0.5, 0, 0.2812], ["Cu", "2a", 0, 0, 0.7129], ["Cu", "2b", 0.5, 0, 0.5783]]}}, "notes_on_the_results": {"notes": ["No lower state came from starting with parallel or opposed spins."]}, "run_times": {"relaxation_and_ground_state": ["The learned potential PET-MAD, first guess at the structure, which DFT may not use (4 atoms): 14 s on 4 vCPUs (AMD EPYC).", "r²SCAN single point, 10 runs: from 9 s (4 atoms, 120 k-points, spin-polarised) to 49 s (8 atoms, 192 k-points, spin-polarised, light settings) on 4 vCPUs, summing to 4.0 min.", "r²SCAN relaxation (4 atoms, 400 k-points, 5 steps): 21 s on 4 vCPUs (Intel Xeon).", "r²SCAN relaxation (4 atoms, 2,352 k-points, 8 steps): 34 s on 16 vCPUs (AMD EPYC).", "r²SCAN single point with band energies (4 atoms, 480 k-points, bands at 418 k-points): 27 s on 4 vCPUs (AMD EPYC).", "Together these used 29 vCPU-minutes."]}}